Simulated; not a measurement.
{"formula": "KInSiF6", "space_group": "P312", "property": "effective masses", "method": {"name": "r²SCAN without spin–orbit coupling or phonons, as the bare bands' conductivity masses, averaged over each edge's carriers at 300 K", "program": "The DFT code and BoltzTraP2 26.3.1", "known_error": "In our tests against HSE06 with spin–orbit coupling, r²SCAN's mean masses were 8% off for the electrons of 12 semiconductors and 13% off for the holes of nine, which were mostly too light."}, "notes": ["A carrier's mass is the harmonic mean over directions.", "The distance to the next band is the least at one k-point, among the states within 0.1 eV of the edge.", "Spin–orbit coupling on its heavy atoms can change the masses markedly.", "Coordinates of k are in the reciprocal axes of the conventional cell.", "The remaining notes are on the crystal's structure and ground state.", "The gap of a halide in r²SCAN is typically 25 to 35% too narrow, by our tests."], "values": {"electron_mass_mₑ": 0.82, "electron_masses_by_direction_mₑ": {"in the ab plane": 1.3, "along c": 0.49}, "electron_density_of_states_mass_mₑ": 0.89, "effective_density_of_conduction_states_at_300_K_per_cm3": 2.1e+19, "conduction_bottom_at": "A", "distance_to_the_next_conduction_band_eV": 1.33, "hole_mass_mₑ": 2.9, "hole_masses_by_direction_mₑ": {"in the ab plane": 3.2, "along c": 2.5}, "hole_density_of_states_mass_mₑ": 4.9, "effective_density_of_valence_states_at_300_K_per_cm3": 2.7e+20, "valence_top_at": "near k = (0.33, 0.33, 0.21)", "distance_to_the_next_valence_band_eV": 1.81}, "structure": {"cell": {"a": 6.036, "c": 4.988}, "sites": [["K", "1a", 0, 0, 0], ["In", "1d", "1/3", "2/3", 0.5], ["Si", "1e", "2/3", "1/3", 0], ["F", "6l", 0.4367, 0.1017, 0.8042]], "relaxed_in": "r²SCAN", "starting_structure": "a calculated one from the Alexandria database"}, "ground_state": {"method": "r²SCAN", "program": "dft", "energy_above_hull_meV_per_atom": 72, "magnetic_order": "none"}, "run_times": {"this_property": ["r²SCAN single point with band energies, 3 runs (9 atoms, 80 k-points): from 8 s (bands at 1 k-point) to 23 s (bands at 74 k-points) on 4 vCPUs (Intel Xeon), summing to 51 s.", "r²SCAN single point with band energies, 3 runs (9 atoms, 80 k-points): from 6 s (bands at 223 k-points) to 9 s (bands at 320 k-points) on 16 vCPUs, summing to 23 s.", "BoltzTraP2, band interpolation and Boltzmann transport (9 atoms, 2 bands, 321 irreducible k-points): 5 s on 4 vCPUs (AMD EPYC).", "Together these used 9.9 vCPU-minutes."]}}